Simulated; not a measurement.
{"formula": "Ge3N4", "space_group": "P6_3/m", "property": "thermal expansion", "method": {"name": "the quasi-harmonic approximation to first order (Grüneisen's relation), by finite displacements in r²SCAN", "program": "The DFT code for the forces and stresses, with our own scripts for the phonons and their sums", "known_error": "In our test of r²SCAN on 31 insulators without moments, mostly simple and all bonded in three dimensions, the mean coefficient near 300 K was typically 9% from the measured one, and nine in ten were within 20%, while the seven whose axes were compared, all uniaxial, were typically 1 × 10⁻⁶/K off along an axis and 4 at worst, which a crystal that expands more may exceed."}, "notes": ["The phonons are frozen waves at 6 special wavevectors, in supercells of up to 56 atoms, with the crystal pulled and pushed by up to 0.8%.", "The modes and the stiffness are kept as at 0 K, so above 300 K a real crystal's coefficient usually rises further than these do.", "The full quasi-harmonic approximation, which lets the crystal soften as it swells and here, as a simplification, takes each frequency as a straight line in the strain, tends to overshoot in insulators.", "The listed modes are at the volume of 0 K, and their Grüneisen parameters are for pressure from all sides. A single mode's is less sure than a group's, above all at a low frequency.", "Left out are defects, melting and other changes of phase, and any anharmonicity beyond the modes' shift with strain.", "A mean coefficient is over the directions, and at one temperature unless a range is named. The bulk moduli are Reuss's bound. Those at 0 and 300 K are the static lattice's at those temperatures' volumes, so they have only the softening that comes from swelling. The modes are grouped by frequency, and their Grüneisen parameters are weighted by heat capacity. Those, the thermal pressures and any compliances are at the volume of 0 K with zero-point motion, and the mean coefficient is the thermal pressure over three times the modulus there.", "Wavevectors q are in the reciprocal axes of the conventional cell.", "The remaining notes are on the crystal's structure and ground state.", "The gap in r²SCAN is typically 20 to 30% too narrow, by our tests."], "values": {"mean_linear_expansion_at_300_K_1e-6_per_K": 1.7, "expansion_by_axis_at_300_K_1e-6_per_K": {"a": 1.5, "b": 1.5, "c": 2.0}, "thermal_pressure_by_axis_at_300_K_MPa_per_K": {"a": 0.9, "b": 0.9, "c": 1.1}, "compliances_at_0_K_per_TPa": {"S11 + S12": 2.31, "S13": -0.51, "S33": 2.56}, "mean_linear_expansion_by_temperature_1e-6_per_K": {"100 K": 0.0, "200 K": 0.8, "300 K": 1.7, "400 K": 2.3, "500 K": 2.8, "700 K": 3.3, "1000 K": 3.7, "1300 K": 3.8}, "mean_linear_expansion_from_300_to_1000_K_1e-6_per_K": 3.1, "fully_quasi_harmonic_expansion_at_300_K_1e-6_per_K": 1.7, "mean_gruneisen_parameter_at_300_K": 0.44, "mean_frequency_by_third_of_the_modes_cm-1": {"lowest": 189, "middle": 403, "highest": 825}, "gruneisen_parameter_by_third_of_the_modes": {"lowest": -0.1, "middle": 0.7, "highest": 1.4}, "part_of_mean_expansion_by_third_of_the_modes_1e-6_per_K": {"lowest": -0.2, "middle": 1.0, "highest": 0.9}, "thermal_pressure_at_300_K_MPa_per_K": 0.97, "zero_point_swelling_percent_of_volume": 0.63, "volume_at_300_K_Å3_per_atom": 12.41, "density_at_300_K_g_per_cm3": 5.24, "static_bulk_modulus_GPa": 199, "bulk_modulus_at_0_K_GPa": 194, "bulk_modulus_at_300_K_GPa": 194, "heat_capacity_at_constant_pressure_at_300_K_J_per_K_mol_atoms": 16.5, "specific_heat_at_300_K_J_per_g_K": 0.421, "calculated_wavevectors": [{"at": "q = (1/4, 0, 0)", "percent_of_zone": 12.5, "modes_as_cm-1_and_gruneisen_parameter": [[41, -1.7], [44, -0.6], [89, 0.7], [113, -0.3], [120, -0.1], [127, -0.2], [138, -0.2], [141, 0.2], [163, -0.2], [174, -0.09], [180, -1.84], [184, -0.1], [242, -1.27], [245, 0.34], [247, -1.14], [256, 0.18], [271, 0.84], [281, 0.55], [316, 0.57], [332, 0.54], [345, 0.52], [349, 0.88], [380, 0.97], [396, 0.62], [402, 0.78], [440, 0.57], [718, 1.53], [731, 1.53], [732, 1.53], [750, 1.53], [752, 1.53], [753, 1.54], [765, 1.53], [798, 1.46], [806, 1.48], [808, 1.46], [883, 1.39], [889, 1.36], [892, 1.34], [893, 1.37], [913, 1.29], [923, 1.25]]}, {"at": "q = (1/4, 1/4, 0)", "percent_of_zone": 12.5, "modes_as_cm-1_and_gruneisen_parameter": [[70, -0.6], [78, -0.6], [108, -0.3], [115, -0.1], [115, -0.3], [125, 0.3], [158, 0.6], [164, -0.1], [172, -0.11], [177, 0.48], [189, -0.06], [191, 0.28], [223, -0.03], [226, 0.27], [244, -1.21], [246, -1.16], [259, -0.28], [275, 0.67], [288, 0.08], [308, 0.89], [359, 0.8], [381, 0.93], [386, 0.62], [390, 0.79], [415, 0.68], [432, 0.55], [721, 1.53], [728, 1.53], [729, 1.53], [753, 1.53], [754, 1.54], [754, 1.53], [763, 1.53], [802, 1.47], [806, 1.47], [818, 1.44], [883, 1.39], [888, 1.35], [889, 1.36], [891, 1.36], [918, 1.28], [921, 1.26]]}, {"at": "q = (1/4, 0, 1/4)", "percent_of_zone": 25.0, "modes_as_cm-1_and_gruneisen_parameter": [[109, -0.3], [115, -0.2], [143, -0.3], [156, -0.2], [160, -0.1], [189, -0.53], [203, -0.58], [207, 0.33], [221, -0.01], [231, 0.94], [242, 0.4], [256, 0.05], [271, 0.04], [276, 0.14], [291, 0.66], [298, 0.56], [300, 0.51], [311, 0.3], [319, 0.76], [330, 0.64], [350, 1.01], [361, 0.58], [364, 0.74], [377, 0.83], [381, 0.59], [418, 0.51], [737, 1.62], [738, 1.62], [761, 1.55], [765, 1.53], [780, 1.51], [787, 1.49], [796, 1.43], [804, 1.47], [810, 1.45], [813, 1.45], [866, 1.34], [874, 1.38], [876, 1.37], [879, 1.39], [881, 1.35], [883, 1.34]]}, {"at": "q = (1/4, 1/4, 1/4)", "percent_of_zone": 25.0, "modes_as_cm-1_and_gruneisen_parameter": [[120, -0.4], [129, -0.2], [150, 0.0], [156, 0.1], [165, 0.0], [177, 0.24], [196, 0.15], [213, -0.51], [226, -0.19], [232, 0.19], [251, -0.29], [252, 0.91], [260, -0.3], [274, 0.47], [278, 0.72], [281, 0.98], [305, 0.56], [312, 0.43], [324, 0.63], [339, 0.6], [345, 0.41], [365, 1.09], [370, 0.74], [385, 0.58], [388, 0.69], [403, 0.49], [742, 1.6], [745, 1.6], [753, 1.57], [767, 1.53], [773, 1.52], [779, 1.52], [794, 1.44], [810, 1.45], [813, 1.45], [819, 1.44], [865, 1.37], [873, 1.37], [875, 1.37], [878, 1.4], [884, 1.33], [885, 1.33]]}, {"at": "q = (1/4, 0, 1/2)", "percent_of_zone": 12.5, "modes_as_cm-1_and_gruneisen_parameter": [[163, -0.1], [163, -0.1], [173, -0.02], [173, -0.02], [200, 0.02], [200, 0.02], [213, 0.02], [213, 0.02], [230, 0.11], [230, 0.11], [266, 0.02], [266, 0.02], [286, -0.09], [286, -0.09], [288, -0.12], [288, -0.12], [326, 0.82], [326, 0.82], [366, 0.78], [366, 0.78], [390, 1.01], [390, 1.01], [397, 1.02], [397, 1.02], [435, 0.58], [435, 0.58], [760, 1.56], [760, 1.56], [763, 1.55], [763, 1.55], [796, 1.48], [796, 1.48], [805, 1.48], [805, 1.48], [827, 1.37], [827, 1.37], [834, 1.49], [834, 1.49], [854, 1.43], [854, 1.43], [855, 1.42], [855, 1.42]]}, {"at": "q = (1/4, 1/4, 1/2)", "percent_of_zone": 12.5, "modes_as_cm-1_and_gruneisen_parameter": [[151, -0.5], [151, -0.5], [162, -0.2], [162, -0.2], [191, -0.06], [191, -0.06], [215, -0.08], [215, -0.08], [233, 0.02], [233, 0.02], [276, 0.05], [276, 0.05], [287, -0.04], [287, -0.04], [297, 0.06], [297, 0.06], [337, 0.77], [337, 0.77], [357, 0.79], [357, 0.79], [383, 1.06], [383, 1.06], [394, 0.99], [394, 0.99], [439, 0.59], [439, 0.59], [752, 1.6], [752, 1.6], [767, 1.55], [767, 1.55], [784, 1.52], [784, 1.52], [813, 1.43], [813, 1.43], [825, 1.39], [825, 1.39], [842, 1.48], [842, 1.48], [851, 1.44], [851, 1.44], [855, 1.39], [855, 1.39]]}]}, "measured": ["Measured: bulk modulus 218 GPa (β).", "Measured on Ge3N4 (hexagonal): density 5.25 g/cm³ (powder, 298 K)."], "structure": {"cell": {"a": 8.044, "c": 3.08}, "sites": [["Ge", "6h", 0.1714, 0.4063, 0.25], ["N", "2c", "1/3", "2/3", 0.25], ["N", "6h", 0.3306, 0.3028, 0.25]], "relaxed_in": "r²SCAN", "starting_structure": "a calculated one from the Materials Project"}, "ground_state": {"method": "r²SCAN", "program": "dft", "energy_above_hull_meV_per_atom": 0, "magnetic_order": "none"}, "notes_on_the_results": {"notes": ["As a check, a set that samples the zone more coarsely (3 special wavevectors, in supercells of up to 56 atoms) gives a mean coefficient of 1.6 × 10⁻⁶/K and a mean Grüneisen parameter of 0.43, both at 300 K. Along an axis the two sets' coefficients differ by up to 0.1 × 10⁻⁶/K. Both sets were chosen by the learned potentials PET-OMAD and PET-MAD, which give 2.2 and 3.4 × 10⁻⁶/K for the mean coefficient at 300 K, on structures that the potentials relaxed and DFT didn't.", "In the coarser set of wavevectors, the Grüneisen parameters of the groups of modes differ by up to 0.02, and their mean frequencies by up to 1%.", "Modes with a negative Grüneisen parameter cancel 19% of what the rest adds to the mean coefficient. In the coarser set that share is 24%.", "In DFT the crystal has no imaginary mode at the wavevectors that were calculated for these numbers, near the volume that zero-point motion gives it. It is stable throughout the zone in the learned potentials PET-OMAD, PET-MAD and PET-OMat, on structures that the potentials relaxed and DFT didn't.", "A separate calculation of its harmonic spectrum, by frozen waves, found no imaginary mode at its own wavevectors."]}, "run_times": {"this_property": ["The learned potential PET-OMAD, relaxation, and quasi-harmonic phonons in supercells (14-atom unit cell): 2.6 min on 4 vCPUs (Intel Xeon).", "The learned potential PET-MAD, relaxation, and quasi-harmonic phonons in supercells (14-atom unit cell): 4.2 min on 4 vCPUs (Intel Xeon).", "The learned potential PET-OMat, relaxation, and quasi-harmonic phonons in supercells (14-atom unit cell): 2.8 min on 4 vCPUs (Intel Xeon).", "r²SCAN single point, 18 runs (14 atoms, 160 k-points): 8 to 12 s each on 4 vCPUs (AMD EPYC), summing to 2.9 min.", "r²SCAN single point, 512 runs: from 8 s (28 atoms, 40 k-points) to 42 s (56 atoms, 36 k-points) on 16 vCPUs (AMD EPYC), summing to 3.5 h.", "Together these used 57 vCPU-hours."]}}